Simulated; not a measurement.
{"formula": "MgHgTe2", "space_group": "R3m", "property": "second-order optical susceptibility", "method": {"name": "r²SCAN perturbation theory to third order, for the electrons at low frequency with the ions held, on the structure from r²SCAN+rVV10", "program": "The DFT code, with our own scripts for the figures over directions", "known_error": "The error of these figures isn't known, since our tests against measurement counted no such run."}, "notes": ["The response has local fields but no excitons, and keeps r²SCAN's own gap, which is about 0.6 eV on its k-mesh, though a mesh can miss the band edges.", "If spin–orbit coupling, which this response leaves out, makes the real gap narrower than r²SCAN's is without it, the electrons' response is probably larger, and if it closes or inverts the gap these values don't hold.", "The remaining notes are on the crystal's structure and ground state.", "The ground state's two gaps alone don't show whether spin–orbit coupling has inverted the bands.", "Without spin–orbit coupling, a narrow gap in r²SCAN+rVV10 of a compound of Sb, Te, Hg or Tl can be too wide as well as too narrow.", "With spin–orbit coupling a gap in r²SCAN+rVV10 is usually too narrow, unless the bands are inverted, so it needn't be nearer the real one than the gap without."], "caution": "Some of these results are doubtful; see the notes after them.", "values": {"powder_d_pm_per_V": null, "largest_d_with_pump_and_harmonic_polarised_alike_pm_per_V": null}, "structure": {"cell": {"a": 4.598, "c": 22.305}, "sites": [["Mg", "3a", 0, 0, 0], ["Hg", "3a", 0, 0, 0.4982], ["Te", "3a", 0, 0, 0.371], ["Te", "3a", 0, 0, 0.8747]], "relaxed_in": "r²SCAN+rVV10", "starting_structure": "a calculated one from the Alexandria database"}, "ground_state": {"method": "r²SCAN+rVV10", "program": "dft", "energy_above_hull_meV_per_atom": 11, "magnetic_order": "none"}, "notes_on_the_results": {"notes": ["This run failed a check, so its figures are only in these notes, as calculated, and aren't given as values. In r²SCAN+rVV10 the least direct gap is only 0.63 eV, under our limit of 0.7 eV, below which a response of third order depends strongly on the gap, and may not be converged.", "d = χ⁽²⁾/2 in pm/V, with x along a and z along c: d₂₂ = +165, d₃₃ = −78.1, d₃₁ = +40.3, and symmetry gives the rest.", "Kurtz and Perry's root mean square over orientations, as for a powder, is 122 pm/V. With the pump and its harmonic polarised alike, d reaches 178 pm/V, at θ = 78° from z and φ = −30° from x.", "The electrons' refractive index at low frequency is 2.974 for light polarised across c and 2.759 along it. Miller's ratio, the powder's d over the cube of the mean susceptibility of 7.44, is 0.297 pm/V. The run bounds its own numerical error at 0.27 pm/V in an entry of d."]}, "run_times": {"this_property": ["r²SCAN DFPT Raman tensors and χ⁽²⁾ with their ground state (4 atoms, 5×5×5 k-mesh, 12×12×12 k-mesh for the density and further k-points of its own for the field's response): 3.9 min on 16 vCPUs (AMD EPYC)."]}}